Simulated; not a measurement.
{"title": "A matched pair for the selective deposition of HfO₂: HfCp(NMe₂)₃, with EtOH as the inhibitor, on W(110) and on Si₃N₄", "precursor": "HfCp(NMe₂)₃ [(cyclopentadienyl)tris(dimethylamido)hafnium]", "inhibitor": "EtOH [ethanol]", "co-reactant": "H₂O [water]", "series": ["Selective deposition: each precursor, after EtOH [ethanol], on two surfaces. The first is bare W(110), and the second is amorphous Si₃N₄ with 4.3 NH₂ and 4.3 NH per nm²", "Selective deposition: HfCp(NMe₂)₃ [(cyclopentadienyl)tris(dimethylamido)hafnium], after each inhibitor, on two surfaces. The first is bare W(110), and the second is amorphous Si₃N₄ with 4.3 NH₂ and 4.3 NH per nm²"], "method": "Plane-wave PAW DFT, on periodic slabs. Learned potentials quenched any glass and proposed the poses and paths, and r²SCAN+rVV10 refined the lowest, so it gives the structures, bond lengths and charges. The other functionals' energies are single points on those structures, with hybrids only where the slab has a gap. A lower pose or path may exist, and only a few sorts of first reaction were searched. On a layer those were up to three sorts at what is left of the surface, and one attack on the inhibitor.", "known_errors": "Such calculations failed our test of whether they predict a measured selectivity. A kinetic rule, which we fixed beforehand, turned their energies into a call of growth on one surface, on the other, or with no selectivity. It was right for 22 of 50 published cases (44%), where always saying “no selectivity” is right for 25. Of the 25 selective cases it got 6 and had 3 backwards, and it called 9 of the other 25 selective. Where all the functionals agreed it was right for 19 of 38. On 24 further cases it got 11, as does that same guess. This tests the slabs, the energies and that rule together, and says nothing of any one energy's accuracy. The simpler comparisons of rates that are given here weren't tested themselves, and neither they nor the methods' agreement should be read as a forecast of whether or where a film grows. Each surface is one small, ideal patch, which is taken to stay as it is. A rate is that of the most reactive site that was found, however scarce, so a face with few such sites can seem as reactive as one with many. Steps, grain boundaries, dirt, later reactions, the precursor's decomposition in the gas and the growth of nuclei are left out, so a ratio of first steps' rates isn't a film's selectivity. This method's transition states missed our check against measurements: r²SCAN+rVV10 put 18 of 19, mostly of small molecules on silicon and metals, lower against the gas than experiments do, and was off by 0.38 eV on average (76% of their mean size, or 3.7 decades in a rate at 250 °C), and rev-vdW-DF2 by 0.30 eV (59%). A second check judged r²SCAN+rVV10's mean errors by pass marks that we fixed beforehand. Its measurements are mostly of small molecules, and its desorptions mostly of weakly bound ones, near 200 K. The 55 free-energy barriers to desorption from metals were 22% off, mostly too high, which passes, but is no better than guessing one value for all (rev-vdW-DF2 was 30% off, mostly too low, and misses). Without Au and Ag r²SCAN+rVV10's error is 32%, which would miss. The 31 on bare oxides and graphite were 18% off, which passes (rev-vdW-DF2 was 29% off, and misses). The 20 prefactors of desorption were 1.5 decades off, mostly too high, which only just passes, but is no better than guessing one value for all. The 16 free-energy barriers to a first reaction on metals were 26% off, mostly too low, which misses (rev-vdW-DF2 was 26% off, mostly too low, and misses). The 14 free-energy barriers to a layer's decomposition on metals were 51% off, mostly too high, which misses, and is no better than guessing one value for all (rev-vdW-DF2 was 50% off, and misses). The worst was four times too high, in a perfect layer that left its fragments no free site, and 3 more layers gave no value. The 10 chances that a precursor reacts at a collision were 4.2 decades off, too high in 8, which misses, and is no better than guessing one value for all (rev-vdW-DF2 was 4.0 decades off, too high in 8, and misses). About half of those references are our estimates from the dose that saturates a face, whereas the calculation is for its best site. The 12 chances that H₂ or CH₄ reacts at a collision with a metal were 1.6 decades off, too high in 12, which passes (rev-vdW-DF2 was 1.0 decades off, too high in 10, and passes). The 43 full layers' densities were 27% off, which misses. On metals the outcome was right for 42 of 43 molecules that react on heating, and 18 of 27 that leave whole, which misses. Another 5 of its slowest cases hadn't ended. No rate was checked for a precursor of Mo, Ru or Hf, on a native oxide, or for any precursor on a layer. The Si₃N₄ slab isn't in its lowest form. The values here count from the slab as it was prepared, unless they say otherwise.", "definitions": "Energies are electronic ones, in eV, with no zero-point term. A binding energy, a top and a reaction energy count from the surface and the molecule apart, and are negative where they lie lower. A reaction's top is its highest saddle, or what stands in for one, and its products may lie higher still. Its barrier is that top above the whole molecule's bound state, as it's given. No barrier was searched between that state and the gas or a path's start, so the desorption barrier is taken as the binding's size. A reaction's values are those of the site where its path was followed, and its product may lie lower at another. A table of the fastest reaction's rates takes each method's own fastest at each temperature. But on a layer each reaction's way in from the gas was followed too, and gives the top where it's the harder step. A layer's loss counts from the intact layer, with any co-reactant apart. It's that of one of the better-held molecules, so a weaker one may go sooner, and the last ones later. A method that has no value for it is given r²SCAN+rVV10's in the fates. Those and the uptakes are a freshly dosed layer's, before any co-reactant. A star marks what is bound to the surface, and ·H a molecule or ligand that has taken up a hydrogen.", "rates": {"about": "Rates are by transition-state theory, from each named method's energies on r²SCAN+rVV10's structures, with a value for each temperature. The spread is the range of the methods' logarithms. rev-vdW-DF2 and optB88-vdW are close kin, so their agreement shows little. Gases are ideal, with their translation, rigid rotation, symmetry number and spin. Calculated vibrations are r²SCAN+rVV10's harmonic ones, of the whole molecule and of the surface's light atoms that it engages. A small imaginary one counts as real, and any under 50 cm⁻¹ is raised to that. Estimated vibrations come from a rule of ours, which turns a gas's rigid motions into soft vibrations and is fitted to calculated ones, so their prefactors are only typical ones. On 919 calculated states, most of them outside that fit, it misses the free energy's thermal part by 12% on average (about 13-fold in a rate at 280 °C), and by far more with bulky ligands, so it's shifted to match a like calculated state where there is one. For a bulky precursor that is bonded or reacting on an insulator's layer, that shift instead comes from fits of ours to how tightly its structure is held, made on about 4,000 calculated states. With each face left out in turn, they miss those states' thermal part by 5% on average (about threefold in a rate at 250 °C). They're less sure in the most crowded states, and at a top that is no saddle. On a conductor's layer the same fits are used, and are less sure, since they were made on insulators. They're corrected there by half of their mean miss on the clean face, for that precursor or else for others. Every site is taken to cover 0.2 nm², to match the calculated one, to ignore its neighbours and to trap each molecule that strikes it while it's empty. Desorption follows from that by detailed balance. “At once” marks a constant over kT/h, about 10¹³ s⁻¹, where this theory fails and no spread is given. A reaction's rate is how fast an unreacted site is converted for good, if that were its only reaction. A product can fall back until its by-product leaves, or until a further step uses it up, which is assumed to take a second. Only the time that a site spends unreacted is counted, so a rate can exceed that step's. A layer's group that leaves as a molecule counts as lost only once it's in the gas. An H atom that splits off an arriving molecule on a metal is assumed not to return. The rate includes the wait for a molecule, so it can't exceed the collisions, and methods that all reach that limit may still differ on the barrier. Tunnelling, other conformers and a weakly bound molecule's free gliding are left out, so the spread isn't the whole error. These are single steps on an ideal face, and not rates of growth.", "celsius": [150, 250, 350], "pressures_Pa": {"precursor": 10, "inhibitor": 100, "co-reactant": 100}}, "surfaces": {"W(110)": {"is": "bare W(110)", "work_function_eV": {"r²SCAN+rVV10": 4.99}}, "Si₃N₄": {"is": "amorphous Si₃N₄ with 4.3 NH₂ and 4.3 NH per nm²", "note": "This is one patch of 1.2 nm² of one glass, whose sites differ from each other and from other patches'. Its top has tetrahedra that share an edge, which may be unusually reactive.", "slab's_band_edges_from_the_vacuum_eV": {"r²SCAN+rVV10": {"highest_filled": -4.53, "lowest_empty": -0.76}, "HSE06-D3(BJ)": {"highest_filled": -5.15, "lowest_empty": -0.75}}}}, "precursor_on_the_clean_surfaces": {"W(110)": {"cell": "1.13 nm², 64 atoms before the gas, 3×3 k-points and 510 eV", "doubts": ["Some of these results are doubtful; see the notes after them."], "whole_molecule": {"held_by": "3 bonds between its Hf and the face's W, 7 bonds between its C and the face's W and 2 bonds between its N and the face's W", "shortest_distances_Å": {"its Hf to the face's W": 2.91, "its C to the face's W": 2.22, "its N to the face's W": 2.3}, "its_most_stretched_bond": "Hf–C, by 90%", "bader_charge_of_the_bound_molecule_e": -1.34, "binding_energy_eV": {"r²SCAN+rVV10": -4.46, "rev-vdW-DF2": -3.85, "optB88-vdW": -3.6, "spread": "0.86 eV (19%)"}, "vibrations": "calculated", "desorption": {"log10_prefactor_per_second_at_250_C": 22.3, "log10_rate_constant_per_second": {"r²SCAN+rVV10": [-31.5, -21.2, -14.2], "rev-vdW-DF2": [-24.2, -15.3, -9.3], "optB88-vdW": [-21.2, -12.9, -7.2], "spread": [10.3, 8.3, 7.0]}}}, "fastest_reaction_by_r²SCAN+rVV10_at_250_C": {"equation": "HfCp(NMe₂)₃ → C₁₁H₂₂HfN₃* + H*, by C–H scission", "doubts": ["Its top is the highest structure on the lowest way through all that DFT's search calculated, and may be no true saddle.", "Some of these results are doubtful; see the notes after them."], "sort": "scission of one of its C–H bonds", "lengths_at_its_top_Å": {"C–H, parting": 1.48}, "bader_charge_of_the_gas's_atoms_at_its_end_e": -2.16, "barrier_eV": {"r²SCAN+rVV10": 0.51, "rev-vdW-DF2": 0.52, "optB88-vdW": 0.62, "spread": "0.11 eV (22%)"}, "vibrations": "calculated", "log10_prefactor_per_second_at_250_C": 12.9, "notes_on_the_results": {"doubts": ["An approximate top stands in for its transition state, so its rate is rough.", "On its path the molecule comes near its periodic image, so the values include that contact."]}}, "log10_rate_of_the_fastest_reaction_per_site_per_second": {"r²SCAN+rVV10": [4.1, 4.1, 4.0], "rev-vdW-DF2": [4.1, 4.1, 4.0], "optB88-vdW": [4.1, 4.1, 4.0], "spread": [0.0, 0.0, 0.0]}, "other_reactions": [{"equation": "HfCp(NMe₂)₃ → Hf(C₅H₅)(NMe₂)₂* + NMe₂*", "doubts": ["Some of these results are doubtful; see the notes after them."], "notes_on_the_results": {"doubts": ["On its path the molecule comes near its periodic image, so the values include that contact.", "Its reaction energy is that of a lower form of the product, to which no way was calculated."]}}, {"equation": "HfCp(NMe₂)₃ → Hf(NMe₂)₃* + C₅H₅*", "no_result": "DFT followed it, but its top, its product or its rate was unsound, so its values are left out. As calculated it wasn't clearly faster than those that are given, though it might be."}], "notes_on_the_results": {"doubts": ["The bound molecule comes within 2.2 Å of its periodic image, so its energy includes that contact.", "The bound molecule has a bond far longer than in the gas (Hf–C, by 90%), so it's only loosely called whole. Its binding, and the barriers that count from it, are those of a molecule that has already opened or partly come apart."]}}, "Si₃N₄": {"cell": "1.16 nm², 105 atoms before the gas, 1×1 k-points and 510 eV", "doubts": ["Some of these results are doubtful; see the notes after them."], "whole_molecule": {"held_by": "1 hydrogen bond between its N and the face's H", "shortest_distances_Å": {"its N to the face's H": 2.15}, "bader_charge_of_the_bound_molecule_e": 0.0, "binding_energy_eV": {"r²SCAN+rVV10": -1.09, "rev-vdW-DF2": -0.96, "optB88-vdW": -1.28, "HSE06-D3(BJ)": -1.22, "ωB97M-V": -1.21, "spread": "0.32 eV (29%)"}, "vibrations": "calculated", "desorption": {"log10_prefactor_per_second_at_250_C": 19.2, "log10_rate_constant_per_second": {"r²SCAN+rVV10": [7.5, 9.8, 11.3], "rev-vdW-DF2": [9.1, 11.1, 12.3], "optB88-vdW": [5.3, 8.0, 9.8], "HSE06-D3(BJ)": [6.1, 8.6, 10.3], "ωB97M-V": [6.1, 8.6, 10.3], "spread": [3.8, 3.1, 2.5]}}}, "fastest_reaction_by_r²SCAN+rVV10_at_250_C": {"equation": "N–H* + HfCp(NMe₂)₃ → N–Hf(C₅H₅)(NMe₂)₂* + HNMe₂", "sort": "exchange of its NMe₂ with the face's N–H", "lengths_at_its_top_Å": {"N–H, parting": 1.25, "H–N, forming": 1.35, "Hf–N, forming": 2.56}, "barrier_eV": {"r²SCAN+rVV10": 0.61, "rev-vdW-DF2": 0.66, "optB88-vdW": 0.67, "HSE06-D3(BJ)": 0.62, "ωB97M-V": 0.67, "spread": "0.06 eV (10%)"}, "reaction_energy_with_the_by_product_in_the_gas_eV": {"r²SCAN+rVV10": -0.83, "rev-vdW-DF2": -0.72, "optB88-vdW": -0.96, "HSE06-D3(BJ)": -1.06, "ωB97M-V": -1.0, "spread": "0.34 eV (41%)"}, "desorption_barrier_of_the_by_product_eV": {"r²SCAN+rVV10": 0.34, "rev-vdW-DF2": 0.2, "HSE06-D3(BJ)": 0.26, "ωB97M-V": 0.4}, "vibrations": "calculated", "log10_prefactor_per_second_at_250_C": 11.1}, "log10_rate_of_the_fastest_reaction_per_site_per_second": {"r²SCAN+rVV10": [1.5, 0.4, -0.4], "rev-vdW-DF2": [-0.6, -1.3, -1.8], "optB88-vdW": [3.0, 1.6, 0.7], "HSE06-D3(BJ)": [2.8, 1.5, 0.6], "ωB97M-V": [2.2, 1.0, 0.2], "spread": [3.6, 2.9, 2.5]}, "other_reactions": [{"equation": "N–H* + HfCp(NMe₂)₃ → N–Hf(NMe₂)₃* + CpH", "doubts": ["Some of these results are doubtful; see the notes after them."], "r²SCAN+rVV10": {"reaction_energy_with_the_by_product_in_the_gas_eV": -0.12}, "notes_on_the_results": {"doubts": ["On its path the molecule comes near its periodic image, so the values include that contact."]}}, {"equation": "HfCp(NMe₂)₃ → HfC₁₁H₂₃N₃*, with new covalent bonds", "no_result": "DFT followed it, but its top, its product or its rate was unsound, so its values are left out. As calculated it wasn't clearly faster than those that are given, though it might be."}], "notes_on_the_results": {"doubts": ["The search for poses also met a reacted state at about -1.5 eV in r²SCAN+rVV10, below the bound molecule and every product on the surface that is given. No path to it is given, so the molecule may be held more firmly than these values and rates suggest."]}}}, "inhibitor_on_the_clean_surfaces": {"W(110)": {"cell": "1.13 nm², 64 atoms before the gas, 3×3 k-points and 540 eV", "whole_molecule": {"held_by": "1 bond between its O and the face's W", "shortest_distances_Å": {"its O to the face's W": 2.19}, "bader_charge_of_the_bound_molecule_e": 0.0, "binding_energy_eV": {"r²SCAN+rVV10": -1.14, "rev-vdW-DF2": -0.96, "optB88-vdW": -1.0, "spread": "0.18 eV (16%)"}, "vibrations": "calculated", "desorption": {"log10_prefactor_per_second_at_250_C": 16.3, "log10_rate_constant_per_second": {"r²SCAN+rVV10": [4.0, 6.3, 7.9], "rev-vdW-DF2": [6.1, 8.0, 9.4], "optB88-vdW": [5.6, 7.7, 9.1], "spread": [2.1, 1.7, 1.5]}}}, "fastest_reaction_by_r²SCAN+rVV10_at_250_C": {"equation": "EtOH → OEt* + H*, by O–H scission", "sort": "scission of its O–H bond", "lengths_at_its_top_Å": {"O–H, parting": 1.18}, "bader_charge_of_the_gas's_atoms_at_its_end_e": -1.14, "barrier_eV": {"r²SCAN+rVV10": 0.31, "rev-vdW-DF2": 0.32, "optB88-vdW": 0.37, "spread": "0.06 eV (19%)"}, "top_eV": {"r²SCAN+rVV10": -0.83, "rev-vdW-DF2": -0.65, "optB88-vdW": -0.63, "spread": "0.20 eV (24%)"}, "vibrations": "calculated", "log10_prefactor_per_second_at_250_C": 12.6}, "log10_rate_of_the_fastest_reaction_per_site_per_second": {"r²SCAN+rVV10": [5.6, 5.5, 5.5], "rev-vdW-DF2": [5.6, 5.5, 5.5], "optB88-vdW": [5.6, 5.5, 5.5], "spread": [0.0, 0.0, 0.0]}, "other_reactions": [{"equation": "EtOH → C₂H₅O* + H*, by C–H scission", "doubts": ["Some of these results are doubtful; see the notes after them."], "notes_on_the_results": {"doubts": ["Its reaction energy is that of a lower form of the product, to which no way was calculated."]}}]}, "Si₃N₄": {"cell": "1.16 nm², 105 atoms before the gas, 1×1 k-points and 540 eV", "whole_molecule": {"held_by": "1 hydrogen bond between its H and the face's N and 2 hydrogen bonds between its O and the face's H", "shortest_distances_Å": {"its H to the face's N": 1.91, "its O to the face's H": 2.01}, "bader_charge_of_the_bound_molecule_e": -0.04, "binding_energy_eV": {"r²SCAN+rVV10": -0.88, "rev-vdW-DF2": -0.81, "optB88-vdW": -0.9, "HSE06-D3(BJ)": -0.88, "ωB97M-V": -0.84, "spread": "0.09 eV (10%)"}, "vibrations": "calculated", "desorption": {"log10_prefactor_per_second_at_250_C": 16.6, "log10_rate_constant_per_second": {"r²SCAN+rVV10": [7.3, 9.1, 10.3], "rev-vdW-DF2": [8.1, 9.7, 10.8], "optB88-vdW": [7.1, 8.9, 10.1], "HSE06-D3(BJ)": [7.4, 9.1, 10.3], "ωB97M-V": [7.8, 9.5, 10.6], "spread": [1.0, 0.8, 0.7]}}}, "fastest_reaction_by_r²SCAN+rVV10_at_250_C": {"equation": "EtOH → OEt* + H*, by O–H scission, opening one of the face's Si–N bonds", "doubts": ["Some of these results are doubtful; see the notes after them."], "sort": "scission of its O–H bond", "lengths_at_its_top_Å": {"O–H, parting": 1.87, "N–Si, parting": 1.9, "H–N, forming": 1.02, "O–Si, forming": 2.41}, "bader_charge_of_the_gas's_atoms_at_its_end_e": -0.49, "barrier_eV": {"r²SCAN+rVV10": 1.29, "rev-vdW-DF2": 1.23, "optB88-vdW": 1.26, "HSE06-D3(BJ)": 1.37, "ωB97M-V": 1.35, "spread": "0.14 eV (11%)"}, "top_eV": {"r²SCAN+rVV10": 0.41, "rev-vdW-DF2": 0.42, "optB88-vdW": 0.36, "HSE06-D3(BJ)": 0.49, "ωB97M-V": 0.51, "spread": "0.15 eV (37%)"}, "vibrations": "calculated", "log10_prefactor_per_second_at_250_C": 11.8, "notes_on_the_results": {"doubts": ["Its reaction energy is that of a lower form of the product, to which no way was calculated."]}}, "log10_rate_of_the_fastest_reaction_per_site_per_second": {"r²SCAN+rVV10": [-4.8, -3.8, -3.2], "rev-vdW-DF2": [-4.9, -3.9, -3.7], "optB88-vdW": [-4.2, -3.3, -2.9], "HSE06-D3(BJ)": [-5.8, -4.6, -3.9], "ωB97M-V": [-6.0, -4.8, -3.9], "spread": [1.8, 1.5, 1.0]}, "other_reactions": [{"equation": "NH₂* + EtOH → OEt* + NH₃", "r²SCAN+rVV10": {"reaction_energy_with_the_by_product_in_the_gas_eV": -0.73}}]}}, "inhibitor_layers": {"W(110)": {"form": "a layer of C₂H₅O from EtOH, held by O–W bonds (EtOH → C₂H₅O* + ½ H₂)", "molecules_in_the_cell": 10, "molecules_per_nm2": 6.7, "height_Å": 4.8, "bonds_to_the_face": {"O–W": {"for_each_molecule": 2.0, "mean_Å": 2.15}}, "share_of_the_face_hidden_from_above": 0.98, "widest_opening_from_above_Å": 0.6, "widest_opening_with_one_missing_Å": 1.3, "energy_of_adding_the_first_eV": {"r²SCAN+rVV10": -1.84, "rev-vdW-DF2": -1.68, "optB88-vdW": -1.75, "spread": "0.16 eV (9%)"}, "loss_by_heat": {"equation": "C₂H₅O* → C₂H₅* + O*", "doubts": ["Some of these results are doubtful; see the notes after them."], "top_eV": {"r²SCAN+rVV10": 0.79, "rev-vdW-DF2": 0.81, "optB88-vdW": 0.82, "spread": "0.03 eV (4%)"}, "reaction_energy_eV": {"r²SCAN+rVV10": -1.39, "rev-vdW-DF2": -1.13, "optB88-vdW": -1.13, "spread": "0.26 eV (19%)"}, "vibrations": "calculated and estimated", "log10_rate_of_crossing_its_top_per_molecule_per_second": {"r²SCAN+rVV10": [4.7, 6.3, 7.5], "rev-vdW-DF2": [4.4, 6.1, 7.3], "optB88-vdW": [4.2, 6.0, 7.2], "spread": [0.5, 0.3, 0.3]}, "notes_on_the_results": {"doubts": ["In C₂H₅O* → C₂H₅* + O* nothing was followed to the gas. Its products lie where the path ended, which may be far above their lowest places. So the molecule may decompose nearly as fast as it crosses that top.", "A path with a saddle 0.19 eV lower was passed over, for its poorer product or its other stages.", "The layer is crowded, in that its weakest molecule gains 1.1 eV less than a lone one in r²SCAN+rVV10. Any one molecule's loss can relieve that, so a fast loss may only thin the layer."]}}, "loss_by_H₂O": {"equation": "C₂H₅O* + H₂O → EtOH + OH*", "doubts": ["Some of these results are doubtful; see the notes after them."], "top_eV": {"r²SCAN+rVV10": -0.53, "rev-vdW-DF2": -0.34, "optB88-vdW": -0.36, "spread": "0.19 eV (36%)"}, "reaction_energy_with_the_by_product_in_the_gas_eV": {"r²SCAN+rVV10": -0.55, "rev-vdW-DF2": -0.47, "optB88-vdW": -0.39, "spread": "0.16 eV (29%)"}, "vibrations": "calculated", "log10_rate_per_molecule_per_second": {"r²SCAN+rVV10": [5.8, 5.6, 5.3], "rev-vdW-DF2": [5.2, 4.6, 4.0], "optB88-vdW": [5.4, 4.7, 4.2], "spread": [0.6, 1.0, 1.3]}, "notes_on_the_results": {"doubts": ["This is of H₂O's binding. The face has rearranged under the bound molecule, in that 1 of its W–O bonds parted. The binding includes that, and no barrier to it was searched for.", "The layer is crowded, in that its weakest molecule gains 1.1 eV less than a lone one in r²SCAN+rVV10. Any one molecule's loss can relieve that, so a fast loss may only thin the layer."]}}}, "Si₃N₄": {"form": "a layer of C₂H₅O and H from EtOH, held by O–Si bonds, in which each molecule has opened one of the face's own bonds (EtOH → C₂H₅O* + H*)", "doubts": ["Some of these results are doubtful; see the notes after them."], "molecules_in_the_cell": 2, "molecules_per_nm2": 1.7, "height_Å": 3.8, "bonds_to_the_face": {"O–Si": {"for_each_molecule": 1.0, "mean_Å": 1.65}}, "share_of_the_face_hidden_from_above": 0.34, "widest_opening_from_above_Å": 6.7, "widest_opening_with_one_missing_Å": 8.9, "energy_of_adding_the_first_eV": {"r²SCAN+rVV10": -1.98, "rev-vdW-DF2": -1.71, "optB88-vdW": -1.88, "HSE06-D3(BJ)": -1.9, "ωB97M-V": -1.98, "spread": "0.27 eV (14%)"}, "notes_on_the_results": {"doubts": ["By r²SCAN+rVV10 this form wouldn't be taken up in 100 s at 100 Pa and then stay for a second, between 100 and 300 °C, so the layer may not form.", "The layer that we call full hides 34% of the face, not counting the face's own groups, and has an opening 6.7 Å wide. One more molecule can be added, and only our criterion on its energy stops the layer there.", "Its first molecule's energy is -1.98 eV in r²SCAN+rVV10, where the separate calculation of its reactions on the clean face gave -1.26, at another site or in another pose or cell."]}}}, "precursor_on_a_full_layer": {"W(110)": {"note": "These take the layer as given, though r²SCAN+rVV10 doesn't show it to stay at 150 or 250 or 350 °C.", "cell": "1.48 nm², with 164 atoms in the slab and its layer, 2×2 k-points and a cutoff of 540 eV", "not_searched": ["The clean face's reaction HfCp(NMe₂)₃ → Hf(NMe₂)₃* + C₅H₅* wasn't searched here."], "whole_molecule": {"held_by": "no bond or hydrogen bond, going by distances", "shortest_distances_Å": {"its Hf to an inhibitor's H": 3.42}, "height_of_its_Hf_above_the_undisturbed_layer's_highest_heavy_atom_Å": 3.4, "bader_charge_of_the_bound_molecule_e": 0.01, "binding_energy_eV": {"r²SCAN+rVV10": -0.77, "rev-vdW-DF2": -0.66, "optB88-vdW": -0.97, "spread": "0.31 eV (40%)"}, "vibrations": "estimated", "desorption": {"log10_prefactor_per_second_at_250_C": 19.1, "log10_rate_constant_per_second": {"r²SCAN+rVV10": [11.3, 12.8, "at once"], "rev-vdW-DF2": [12.5, "at once", "at once"], "optB88-vdW": [8.9, 10.9, 12.2], "spread": [3.6, null, null]}}}, "fastest_reaction_by_r²SCAN+rVV10_at_250_C": {"equation": "HfCp(NMe₂)₃ → C₁₁H₂₂HfN₃* + H*, by C–H scission", "doubts": ["Some of these results are doubtful; see the notes after them."], "sort": "scission of one of its C–H bonds", "lengths_at_its_top_Å": {"C–H, parting": 1.87}, "barrier_eV": {"r²SCAN+rVV10": 2.51, "rev-vdW-DF2": 2.59, "optB88-vdW": 2.54, "spread": "0.08 eV (3%)"}, "reaction_energy_eV": {"r²SCAN+rVV10": 0.27, "rev-vdW-DF2": 0.48, "optB88-vdW": 0.2, "spread": "0.28 eV (104%)"}, "vibrations": "estimated", "log10_prefactor_per_second_at_250_C": 11.7, "notes_on_the_results": {"doubts": ["Its saddle wasn't followed down to the reactants and the products.", "Its product has a HfC₁₁H₂₂N₃ with no bond to the face or the layer. Whether that would stay wasn't calculated."]}}, "log10_rate_of_the_fastest_reaction_per_site_per_second": {"r²SCAN+rVV10": [-22.7, -19.1, -16.6], "rev-vdW-DF2": [-24.9, -20.9, -18.1], "optB88-vdW": [-20.7, -17.5, -15.2], "spread": [4.2, 3.4, 2.9]}}, "Si₃N₄": "It wasn't calculated, since this layer isn't shown to stay at any of these temperatures, by any of the methods."}, "precursor_on_a_layer_with_one_molecule_missing": {"W(110)": {"note": "These take the layer as given, though r²SCAN+rVV10 doesn't show it to stay at 150 or 250 or 350 °C.", "cell": "1.48 nm², with 156 atoms in the slab and its layer, 2×2 k-points and a cutoff of 540 eV", "not_searched": ["The clean face's reaction HfCp(NMe₂)₃ → Hf(NMe₂)₃* + C₅H₅* wasn't searched here."], "whole_molecule": {"held_by": "no bond or hydrogen bond, going by distances", "shortest_distances_Å": {"its H to an inhibitor's C": 2.7}, "height_of_its_Hf_above_the_undisturbed_layer's_highest_heavy_atom_Å": 3.4, "bader_charge_of_the_bound_molecule_e": 0.01, "binding_energy_eV": {"r²SCAN+rVV10": -0.8, "rev-vdW-DF2": -0.69, "optB88-vdW": -0.99, "spread": "0.30 eV (38%)"}, "vibrations": "estimated", "desorption": {"log10_prefactor_per_second_at_250_C": 19.1, "log10_rate_constant_per_second": {"r²SCAN+rVV10": [10.9, 12.5, "at once"], "rev-vdW-DF2": [12.2, "at once", "at once"], "optB88-vdW": [8.6, 10.6, 12.0], "spread": [3.6, null, null]}}}, "fastest_reaction_by_r²SCAN+rVV10_at_250_C": {"equation": "HfCp(NMe₂)₃ → C₁₁H₂₂HfN₃* + H*, by C–H scission", "doubts": ["Some of these results are doubtful; see the notes after them."], "sort": "scission of one of its C–H bonds", "lengths_at_its_top_Å": {"C–H, parting": 1.76}, "reaction_energy_eV": {"rev-vdW-DF2": 0.65, "optB88-vdW": 0.39}, "vibrations": "estimated", "log10_prefactor_per_second_at_250_C": 10.7, "notes_on_the_results": {"doubts": ["Its product has a HfC₁₁H₂₂N₃ with no bond to the face or the layer. Whether that would stay wasn't calculated.", "The search met a form of the layer that lies 0.21 eV below the one that it was given, and its energies count from that.", "The search moved inhibitors by up to 1.5 Å across the face, and the energies include that. No barrier to those moves was calculated, so the layer may block more than this shows."]}}, "other_reactions": [{"equation": "HfCp(NMe₂)₃ → Hf(C₅H₅)(NMe₂)₂* + NMe₂*", "doubts": ["Its way in between the inhibitors wasn't followed all the way from the gas, and may have a higher point.", "Some of these results are doubtful; see the notes after them."], "r²SCAN+rVV10": {"reaction_energy_eV": 1.15}, "notes_on_the_results": {"doubts": ["Its saddle wasn't followed down to the reactants and the products.", "Its product has a HfC₉H₁₇N₂ with no bond to the face or the layer. Whether that would stay wasn't calculated.", "The search met a form of the layer that lies 0.21 eV below the one that it was given, and its energies count from that."]}}], "notes_on_the_results": {"doubts": ["The search met a form of the layer that lies 0.21 eV below the one that it was given, and its energies count from that."]}}, "Si₃N₄": "It wasn't calculated, since this layer isn't shown to stay at any of these temperatures, by any of the methods."}, "comparison": {"about": "These are calculated steps on ideal slabs, and no forecast of whether or where a film grows, even where the methods agree. A rule that we built on such steps called 22 of 50 published cases of selective deposition rightly (44%), where always saying “no selectivity” gets 25. What follows comes from the same states as the rates above. The precursor's uptake is how often an empty site gains it for at least a second. Where the bound molecule stays that long, every collision is assumed to count, less any that a calculated saddle before that state turns back. Otherwise it's the collisions times the chance of its likeliest reaction that leaves its central atom there. It has a range where a product can fall back or carry that atom off, or where the whole molecule, if it ignored its neighbours, would fill most sites but leaves within a second, as the further step that uses that state up takes a second or no time. Where r²SCAN+rVV10 has a by-product leave within that second, its calculated exit is the further step, and gives no range. By our own criterion the inhibitor stays where a lone molecule takes the layer's form within 100 s at 100 Pa, and then can't return to the gas within a second. A form that loses an H to a metal, or an acidic one to a bare metallic nitride's N or a metal's adsorbed O (whose hop to the metal is assumed), stays instead unless it's over 0.2 eV uphill in free energy, with that H adsorbed or gone as H₂ at 0.1 Pa, and always where we lack the H's energy. The layer is then taken to be complete, unless heat removes one of its molecules, or takes one over the top of a scission on a metal (other than a β hydrogen's), within a second, which may only thin it, and the precursor then has no rate. Nor has it where a form that wouldn't last crosses such a top, or loses one of two fragments other than H, sooner than it returns to the gas. Otherwise, where no form stays the surface is taken to be clean, though a few molecules may still break there, and where only another form does, whose layer wasn't calculated, the precursor has no rate. A layer is full by our own cut-off on what a further molecule gains, and a missing molecule's site is as it was before the inhibitor came. Further bonds, cross-links and reactions of a molecule's leftover ligands are left out, and only a few sorts of loss were searched. A form that has given off a by-product is assumed not to return, though on a hydroxylated oxide it might, by taking a neighbouring OH's proton.", "the_inhibitor's_fate": {"W(110)": {"r²SCAN+rVV10": ["thins or decomposes", "thins or decomposes", "thins or decomposes"], "rev-vdW-DF2": ["thins or decomposes", "thins or decomposes", "thins or decomposes"], "optB88-vdW": ["thins or decomposes", "thins or decomposes", "thins or decomposes"]}, "Si₃N₄": {"r²SCAN+rVV10": ["doesn't stay by the paths that were found", "doesn't stay by the paths that were found", "doesn't stay by the paths that were found"], "rev-vdW-DF2": ["doesn't stay by the paths that were found", "doesn't stay by the paths that were found", "doesn't stay by the paths that were found"], "optB88-vdW": ["doesn't stay by the paths that were found", "doesn't stay by the paths that were found", "doesn't stay by the paths that were found"], "HSE06-D3(BJ)": ["doesn't stay by the paths that were found", "doesn't stay by the paths that were found", "doesn't stay by the paths that were found"], "ωB97M-V": ["doesn't stay by the paths that were found", "doesn't stay by the paths that were found", "doesn't stay by the paths that were found"]}}, "log10_of_the_precursor's_uptake_on_W(110)_over_that_on_Si₃N₄": {"without the inhibitor": {"r²SCAN+rVV10": [2.6, 3.7, 4.4], "rev-vdW-DF2": [4.7, 5.4, 5.8], "optB88-vdW": [1.1, 2.4, 3.3], "spread": [3.6, 3.0, 2.5]}}, "at_250_C": {"the inhibitor": "By r²SCAN+rVV10, on W(110) the inhibitor thins or decomposes, and on Si₃N₄ it doesn't stay by the paths that were found. On W(110) heat breaks up a better-held molecule of the layer in very roughly 10^-6 s (C₂H₅O* → C₂H₅* + O*, -1.4 eV), though its fragments may rejoin. What that leaves can differ from the calculated gap. On W(110) H₂O removes a better-held molecule of the layer in about 10^-6 s (C₂H₅O* + H₂O → EtOH + OH*, -0.5 eV), which may only thin it, as it's crowded. What that leaves can differ from the calculated gap. On Si₃N₄ the inhibitor would react in about 10^3.8 s, so a longer dose or a slightly lower barrier would leave some of it. ", "without the inhibitor": "By r²SCAN+rVV10, on W(110) the precursor binds by 4.5 eV and stays, and is assumed to be taken up at every collision, which is an upper limit, as any barrier on its way in is left out. On W(110) its bound state already has a bond far longer than in the gas, and so is partly reacted. On Si₃N₄ the precursor is taken up by reacting (N–H* + HfCp(NMe₂)₃ → N–Hf(C₅H₅)(NMe₂)₂* + HNMe₂), at about 10^0 s⁻¹. On Si₃N₄ a reaction whose path wasn't found could be faster. Its calculated uptake is at least tenfold faster on W(110) by all 3 methods. It's over 1 s⁻¹ on both by r²SCAN+rVV10 and optB88-vdW."}}, "run_times": {"about": "Measured hours of all the calculations that this pair draws on, most of which other records share. A card is a GPU.", "programs": ["dft", "dft", "PET-MAD-S 1.6.0", "simple-dftd3 1.7"], "r²SCAN+rVV10": {"core_hours": 2184.45, "card_hours": 0.26}, "rev-vdW-DF2": {"core_hours": 180.5}, "optB88-vdW": {"core_hours": 197.84}, "HSE06-D3(BJ)": {"core_hours": 2.71, "card_hours": 0.12}, "ωB97M-V": {"core_hours": 6.12, "card_hours": 0.2}, "searches, and other runs": {"core_hours": 720.89, "card_hours": 0.27}}}